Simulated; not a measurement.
{"formula": "Hf2Ru3In", "space_group": "P4/mmm", "property": "Bader charges", "method": {"name": "r²SCAN, with Bader's analysis of the density", "program": "our DFT code", "known_error": "In our tests on over 100 crystals, our DFT code's and VASP's mean charges of an element differed by 0.01 e in the median, and by about 0.3 e at most, in perchlorates, where our DFT code's match a calculation with all the electrons."}, "notes": ["Sites are numbered by element in the order of the structure's list, and are given only where an element's atoms differ by 0.05 e or more.", "A Bader charge is not an oxidation state: in a salt it's usually smaller, and in an alloy it also counts how the atoms share the space.", "Our own script averages the atoms' charges, and gives any maximum of the density on a bond between two like atoms of a non-metal or metalloid to those atoms.", "Electrons between the atoms, as in an electride, count as an atom's unless the density has a maximum there.", "The values leave out spin–orbit coupling."], "structure": {"cell": {"a": 3.231, "c": 9.595}, "sites": [["Hf", "2g", 0, 0, 0.1701], ["Ru", "1c", 0.5, 0.5, 0], ["Ru", "2h", 0.5, 0.5, 0.329], ["In", "1b", 0, 0, 0.5]], "relaxed_in": "r²SCAN", "starting_structure": "a calculated one from the Alexandria database"}, "values": {"mean_charges_e": {"Hf": 1.6, "Ru": -1.22, "In": 0.47}, "charges_of_unlike_sites_e": {"Ru1": -1.47, "Ru2": -1.1}, "mean_basin_volumes_Å3": {"Hf": 12.6, "Ru": 19.8, "In": 15.7}}, "ground_state": {"method": "r²SCAN", "program": "our DFT code", "energy_above_hull_meV_per_atom": 16, "magnetic_order": "none"}, "run_times": {"this_property": ["Our DFT code, r²SCAN single point with Bader charges (6 atoms, 864 k-points): 19 s on 4 vCPUs (AMD EPYC)."]}}